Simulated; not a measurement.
{"series": "Exchange of hydroxide, oxide or water for Cl⁻, and a proton, to give Ti(IV) with 1 × chloride, at a net charge of q", "what_changes": "the net charge q, by protons", "about": "These values are gathered from the members' own records, and the series may have further members that aren't given here. A pair of members is compared in the methods that have both. The methods disagree on it if two put it in opposite orders, each by more than any stated margin, and it's otherwise too close to tell if one is within that margin. Signs are counted likewise. A percentage is null where the mean size is within the margin. Agreement between methods doesn't show that they're right.", "quantities": [{"quantity": "log₁₀ K of exchange, with 12 outer waters", "methods_and_checks": ["Single points in def2-TZVPD and SMD water, with any CCSD(T) in a local approximation (DLPNO) and near its basis limit, on B3LYP-D4's structures and vibrations of the lowest forms that a learned potential proposed, at 25 °C. Any CCSD(T) has ωB97M-V's outer waters. All methods share their arrangements, which scatter by about 6 kJ/mol a solute, so small differences between members may be chance. We found too few measured constants of this sort to check it. As a rough guide, this is the check of our binding constants. Against 553 binding constants that were measured, or follow from measured constants, ωB97M-V's values with 12 outer waters were 2.5 powers of ten off on average (50% of their mean size), with a mean error of +1.8.", "The local approximation can err more for a metal's oxo ions than for other species. On seven such reactions it was within 0.04 eV of canonical CCSD(T) for four, and off by 1.0, 2.2 and 2.3 powers of ten for the rest, the last being for HMnO₄'s pKa with no outer waters, which it puts at −2.0 against the canonical −4.3 (about 50% off)."], "members": [{"member": "q = +2", "note": "[TiO(H₂O)₅]²⁺ + Cl⁻ + H⁺ ⇌ [TiCl(OH)(H₂O)₄]²⁺ + H₂O.", "ωB97M-V": -2.3, "PBE0-D3(BJ)": -2.9, "r²SCAN-D4": -1.2}, {"member": "q = 0", "note": "[Ti(OH)₄(H₂O)₂] + Cl⁻ + H⁺ ⇌ [TiCl(OH)₃(H₂O)₂] + H₂O.", "ωB97M-V": 2.2, "PBE0-D3(BJ)": 1.7, "r²SCAN-D4": 0.2, "CCSD(T)": 4.4}, {"member": "q = −2", "note": "[TiO(OH)₄]²⁻ + Cl⁻ + H⁺ ⇌ [TiO₂Cl(OH)]²⁻ + 2 H₂O.", "ωB97M-V": 0.2, "PBE0-D3(BJ)": 2.5, "r²SCAN-D4": 0.5, "CCSD(T)": 3.3}]}, {"quantity": "log₁₀ K of exchange, with no outer waters", "methods_and_checks": ["Single points in def2-TZVPD and SMD water, with any CCSD(T) in a local approximation (DLPNO) and near its basis limit, on B3LYP-D4's structures and vibrations of the lowest forms that a learned potential proposed, at 25 °C. Each species' form was chosen by ωB97M-V, allowing for outer waters, and so needn't be its lowest without them, or in another method. We found too few measured constants of this sort to check it. As a rough guide, this is the check of our binding constants. Against 553 binding constants that were measured, or follow from measured constants, ωB97M-V's values with no outer waters were 9.3 powers of ten off on average (185% of their mean size), with a mean error of +9.3.", "The local approximation can err more for a metal's oxo ions than for other species. On seven such reactions it was within 0.04 eV of canonical CCSD(T) for four, and off by 1.0, 2.2 and 2.3 powers of ten for the rest, the last being for HMnO₄'s pKa with no outer waters, which it puts at −2.0 against the canonical −4.3 (about 50% off)."], "members": [{"member": "q = +2", "note": "[TiO(H₂O)₅]²⁺ + Cl⁻ + H⁺ ⇌ [TiCl(OH)(H₂O)₄]²⁺ + H₂O.", "ωB97M-V": -3.7, "PBE0-D3(BJ)": 0.8, "r²SCAN-D4": 1.0, "LC-ωPBE-D3(BJ)": -1.3}, {"member": "q = 0", "note": "[Ti(OH)₄(H₂O)₂] + Cl⁻ + H⁺ ⇌ [TiCl(OH)₃(H₂O)₂] + H₂O.", "ωB97M-V": 8.3, "PBE0-D3(BJ)": 11.6, "r²SCAN-D4": 10.2, "LC-ωPBE-D3(BJ)": 11.8, "CCSD(T)": 12.2}, {"member": "q = −2", "note": "[TiO(OH)₄]²⁻ + Cl⁻ + H⁺ ⇌ [TiO₂Cl(OH)]²⁻ + 2 H₂O.", "ωB97M-V": 8.1, "PBE0-D3(BJ)": 12.6, "r²SCAN-D4": 10.6, "LC-ωPBE-D3(BJ)": 12.4, "CCSD(T)": 12.9}]}, {"quantity": "the product's shortest bond from the centre to that ligand, in Å", "methods_and_checks": ["B3LYP-D4 in C-PCM water, with no outer waters. Each species' form was chosen by ωB97M-V, allowing for outer waters, and so needn't be its lowest without them, or in another method."], "members": [{"member": "q = +2", "note": "In [TiCl(OH)(H₂O)₄]²⁺.", "B3LYP-D4": 2.256}, {"member": "q = 0", "note": "In [TiCl(OH)₃(H₂O)₂].", "B3LYP-D4": 2.447}, {"member": "q = −2", "note": "In [TiO₂Cl(OH)]²⁻.", "B3LYP-D4": 2.389}]}]}